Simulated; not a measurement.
{"formula": "FeIrPt2", "space_group": "Cmmm", "property": "plasma frequency and Fermi velocity", "method": {"name": "r²SCAN", "program": "The DFT code and BoltzTraP2 26.3.1", "known_error": "In our tests on 28 metals, its plasma frequencies missed the measured ones by 13% in the median and were mostly too high, most of all in the magnets Fe and FeSn, at 1.7 and 2.6 times the measured."}, "notes": ["BoltzTraP2 interpolated the bands from 3913 irreducible k-points. The sums over the Fermi surface are at 300 K, without spin–orbit coupling. The plasma frequency is Drude's, unscreened. All electrons are taken to have one mean free path λ, which isn't calculated. Correlations that make electrons heavier are left out.", "These are the figures of the magnetic order that is given, and can change much with that order.", "The remaining notes are on the crystal's structure and ground state.", "r²SCAN puts the magnetic metals Cr, Fe and Co too low in energy beside many of their compounds, so one that has been made can seem unstable, most of all where that element is among its competing phases.", "r²SCAN can give a metal moments that are too large, or that the real one lacks, and can choose the wrong order."], "structure": {"cell": {"a": 5.424, "b": 7.797, "c": 2.725}, "sites": [["Fe", "2a", 0, 0, 0], ["Ir", "2b", 0.5, 0, 0], ["Pt", "4f", 0.25, 0.25, 0.5]], "relaxed_in": "r²SCAN", "starting_structure": "a calculated one from the Alexandria database"}, "values": {"plasma_frequency_eV": 6.66, "rms_fermi_velocity_1e5_m_per_s": 5.65, "resistivity_times_mean_free_path_1e-16_ohm_m2": 7.03, "lowest_plasma_frequency_eV": 6.1, "highest_plasma_frequency_eV": 7.5, "resistivity_times_mean_free_path_along_best_axis_1e-16_ohm_m2": 5.41, "resistivity_times_mean_free_path_along_worst_axis_1e-16_ohm_m2": 8.36, "spin_polarisation_of_current_percent": 24}, "ground_state": {"method": "r²SCAN", "program": "dft", "energy_above_hull_meV_per_atom": 70, "magnetic_order": "ferromagnetic"}, "notes_on_the_results": {"notes": ["The plasma frequency is 7.50 eV along c, 6.31 along b and 6.10 along a, with a root mean square of 6.66.", "The resistivity times λ is 5.41 × 10⁻¹⁶ Ω m² along c, 8.17 along a and 8.36 along b, with a harmonic mean of 7.03.", "The mean plasma frequency is 5.26 eV for the majority spin and 4.09 eV for the minority spin, which add in squares. In these sums the two spins have 0.33 and 0.44 states per eV and atom, with root-mean-square velocities of 6.81 and 4.59 × 10⁵ m/s. With one relaxation time, the current's spin polarisation is 24%, in favour of the majority spin."]}, "run_times": {"this_property": ["r²SCAN single point with band energies, 12 runs (4 atoms, 3,456 k-points, spin-polarised): from 15 s to 26 s (both of those: bands at 783 k-points) on 16 vCPUs, summing to 4.0 min.", "BoltzTraP2, band interpolation and Boltzmann transport, 3 runs (4 atoms, 14 bands): from 25 s (198 irreducible k-points) to 38 s (1,343 irreducible k-points) on 4 vCPUs (Intel Xeon), summing to 90 s.", "BoltzTraP2, band interpolation and Boltzmann transport (4 atoms, 14 bands, 3,913 irreducible k-points): 75 s on 32 vCPUs (Intel Xeon).", "Together these used 1.8 vCPU-hours."]}}